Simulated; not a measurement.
{"material": "amorphous Si₀.₉Mg₀.₁O₁.₉ on GaSb", "family": "amorphous insulators on silicon, germanium and other cubic channels", "design": {"channel": "GaSb", "host": "Si", "guest": "Mg", "share": 0.1, "nitrogen": 0}, "what": "one periodic stack of amorphous Si₀.₉Mg₀.₁O₁.₉ and GaSb(001), with two interfaces", "formula": "Ga48Mg6O126Sb40Si54", "method": "A stack is periodic, with two abrupt interfaces on GaSb(001), and has no native oxide, interlayer, hydrogen or fixed charge. Both of the channel's faces end in Ga. The insulator has just enough extra anions to take the electrons of the faces' cut bonds. The insulator was melted and quenched between the faces by the learned potential PET-MAD, with every mass set to 25 u, under restraints that keep the channel whole, its back bonds free of anions, the anions apart and the film unpolarised. Then r²SCAN relaxed it for up to about eight steps at one k-point, with the channel's inner planes held, and lined up the two sides by the potentials at their atoms. The insulator's edges are medians over 6 cells of the glass alone, which PET-MAD quenched and r²SCAN relaxed. They are from PBE0 with 1/ε∞ of exact exchange, in one snapshot of PET-MAD's zero-point and 300 K vibrations. The channel's edges are HSE06's at r²SCAN's lattice, with the valence edge raised as spin–orbit coupling raises r²SCAN's. The code is our DFT code, but for the channel's lattice and spin–orbit shift and the glass's ε∞, which are VASP's.", "check_against_measurements": {"summary": "This method failed its check, against internal photoemission from one group on 12 channels and photoemission from seven groups on silicon. Between channels, a change in the insulator's conduction edge over the channel's valence edge was 0.68 eV off (root mean square), where 0.5 was allowed and predicting no change gives 0.70. A change of insulator was 0.69 eV off for electrons, against 0.64, and 0.87 for holes, against 0.92. Without silica, both were about twice as far off as predicting no change. Against internal photoemission, the conduction edges of insulators other than silica lay 0.5 eV too low on silicon, on average, and 0.5 eV too high on germanium. Barriers for holes were 0.7 eV too high on average, and Al₂O₃'s and HfO₂'s on silicon 0.9 to 2.3 eV too high. Nine of the alloy channels weren't compared, SiGe among them. The channel's gap, which the barrier for electrons subtracts, is unchecked, as are the density, the permittivity and the bonds.", "properties": {}}, "caveats": ["The potential feels no long-range field, and it sets where the ions near the interface end up, and so the interface's dipole. Melting eight pairs again in r²SCAN moved their mean barriers by up to 0.7 eV, and the standard errors leave that out.", "A stack has a gap if r²SCAN gives it over 0.3 eV at its one k-point. The others are averaged in, and the mean is unsound if they are the majority.", "By our own rule, a cell is partly crystallised if its cations' strongest Bragg peak is over half a perfect crystal's. Glassy ones have 0.15 to 0.4 of it, and some lie between.", "The hybrid's gaps of these glasses can miss those of real films by about 2 eV either way. Silica's is 9.9 eV against a measured 8.9 (Afanas'ev and Stesmans, 2000)."], "this_stack": {"electron_barrier_ev": 3.634, "hole_barrier_ev": 4.719, "r2scan_gap_at_one_k_point_ev": 1.065}, "mean_of_all_stacks": {"electron_barrier_ev": 3.523, "hole_barrier_ev": 4.829, "percent_with_a_gap": 90.0}, "partly_crystallised": false, "strongest_bragg_peak_of_the_cations": 0.168, "mean_atom_of_the_channel_faces": {"bonds_to_insulator_anions": 1.812, "bonds_to_insulator_cations": 0.062, "bonds_along_the_face": 0.0, "share_with_under_four_bonds": 0.25}, "largest_force_left_ev_angstrom": 0.095, "quench_ps": 13.8, "structure_from_learned_potential": {"lattice_angstrom": [[12.272, 0.0, 0.0], [0.0, 12.272, 0.0], [0.0, 0.0, 34.593]], "sites_fractional": [["Ga", 0.9934, 0.9866, 0.4504], ["Ga", 0.2644, 0.2814, 0.45], ["Ga", 0.9925, 0.4735, 0.4418], ["Ga", 0.244, 0.7324, 0.433], ["Ga", 0.5155, 0.0403, 0.438], ["Ga", 0.7787, 0.2626, 0.4312], ["Ga", 0.5218, 0.4672, 0.455], ["Ga", 0.8183, 0.7663, 0.4484], ["Sb", 0.1255, 0.3634, 0.3969], ["Sb", 0.368, 0.1402, 0.397], ["Sb", 0.1288, 0.8836, 0.3994], ["Sb", 0.3904, 0.6042, 0.4037], ["Sb", 0.6303, 0.3794, 0.3965], ["Sb", 0.8873, 0.1102, 0.3973], ["Sb", 0.6338, 0.8704, 0.4091], ["Sb", 0.8861, 0.6213, 0.3978], ["Ga", 0.9989, 0.2457, 0.3534], ["Ga", 0.2536, 0.0033, 0.3539], ["Ga", 0.006, 0.7535, 0.3547], ["Ga", 0.2517, 0.4986, 0.3562], ["Ga", 0.5023, 0.2517, 0.3532], ["Ga", 0.7447, 0.9927, 0.3571], ["Ga", 0.5024, 0.7504, 0.3594], ["Ga", 0.7545, 0.506, 0.3535], ["Sb", 0.125, 0.125, 0.3104], ["Sb", 0.375, 0.375, 0.3104], ["Sb", 0.125, 0.625, 0.3104], ["Sb", 0.375, 0.875, 0.3104], ["Sb", 0.625, 0.125, 0.3104], ["Sb", 0.875, 0.375, 0.3104], ["Sb", 0.625, 0.625, 0.3104], ["Sb", 0.875, 0.875, 0.3104], ["Ga", 0.0, 0.0, 0.2661], ["Ga", 0.25, 0.25, 0.2661], ["Ga", 0.0, 0.5, 0.2661], ["Ga", 0.25, 0.75, 0.2661], ["Ga", 0.5, 0.0, 0.2661], ["Ga", 0.75, 0.25, 0.2661], ["Ga", 0.5, 0.5, 0.2661], ["Ga", 0.75, 0.75, 0.2661], ["Sb", 0.125, 0.375, 0.2217], ["Sb", 0.375, 0.125, 0.2217], ["Sb", 0.125, 0.875, 0.2217], ["Sb", 0.375, 0.625, 0.2217], ["Sb", 0.625, 0.375, 0.2217], ["Sb", 0.875, 0.125, 0.2217], ["Sb", 0.625, 0.875, 0.2217], ["Sb", 0.875, 0.625, 0.2217], ["Ga", 0.0, 0.25, 0.1774], ["Ga", 0.25, 0.0, 0.1774], ["Ga", 0.0, 0.75, 0.1774], ["Ga", 0.25, 0.5, 0.1774], ["Ga", 0.5, 0.25, 0.1774], ["Ga", 0.75, 0.0, 0.1774], ["Ga", 0.5, 0.75, 0.1774], ["Ga", 0.75, 0.5, 0.1774], ["Sb", 0.125, 0.125, 0.133], ["Sb", 0.375, 0.375, 0.133], ["Sb", 0.125, 0.625, 0.133], ["Sb", 0.375, 0.875, 0.133], ["Sb", 0.625, 0.125, 0.133], ["Sb", 0.875, 0.375, 0.133], ["Sb", 0.625, 0.625, 0.133], ["Sb", 0.875, 0.875, 0.133], ["Ga", 0.9971, 0.0016, 0.0872], ["Ga", 0.2437, 0.2564, 0.0904], ["Ga", 0.9943, 0.508, 0.0881], ["Ga", 0.2457, 0.759, 0.0858], ["Ga", 0.5026, 0.9969, 0.0884], ["Ga", 0.7504, 0.2473, 0.0902], ["Ga", 0.5008, 0.5045, 0.0899], ["Ga", 0.7395, 0.7591, 0.0852], ["Sb", 0.1249, 0.3836, 0.0457], ["Sb", 0.3625, 0.1253, 0.0484], ["Sb", 0.1239, 0.894, 0.038], ["Sb", 0.3752, 0.6255, 0.0446], ["Sb", 0.6347, 0.3832, 0.049], ["Sb", 0.8597, 0.1185, 0.0438], ["Sb", 0.6013, 0.8721, 0.0382], ["Sb", 0.8644, 0.6241, 0.042], ["Ga", 0.9694, 0.2754, 0.0114], ["Ga", 0.2133, 0.0663, 0.995], ["Ga", 0.0124, 0.735, 0.0028], ["Ga", 0.2682, 0.4833, 0.0008], ["Ga", 0.4809, 0.2742, 0.0164], ["Ga", 0.7168, 0.0121, 0.9956], ["Ga", 0.4285, 0.751, 0.9851], ["Ga", 0.7726, 0.4644, 0.9963], ["O", 0.9376, 0.0569, 0.6239], ["Mg", 0.3704, 0.1877, 0.6587], ["O", 0.8921, 0.7935, 0.7885], ["Si", 0.0099, 0.0643, 0.8089], ["O", 0.1998, 0.3556, 0.6835], ["O", 0.3525, 0.9611, 0.7482], ["O", 0.1937, 0.6976, 0.4793], ["Si", 0.0479, 0.072, 0.6503], ["O", 0.4842, 0.4489, 0.924], ["O", 0.8295, 0.8085, 0.5435], ["Si", 0.0344, 0.4566, 0.8329], ["Si", 0.6089, 0.6262, 0.6565], ["O", 0.2975, 0.7576, 0.9608], ["Si", 0.1091, 0.6671, 0.8704], ["Si", 0.6532, 0.5687, 0.7375], ["O", 0.4758, 0.7743, 0.5978], ["O", 0.9369, 0.4885, 0.8031], ["O", 0.8787, 0.3667, 0.9868], ["Si", 0.2967, 0.1498, 0.9154], ["O", 0.4875, 0.3441, 0.4811], ["O", 0.2349, 0.7189, 0.5521], ["O", 0.1572, 0.4785, 0.74], ["O", 0.172, 0.8883, 0.5128], ["Si", 0.8533, 0.3188, 0.4994], ["O", 0.0808, 0.3454, 0.9314], ["O", 0.0091, 0.3466, 0.8566], ["O", 0.8665, 0.4068, 0.9061], ["O", 0.4754, 0.2212, 0.545], ["Si", 0.3533, 0.8273, 0.7524], ["O", 0.7687, 0.4436, 0.5907], ["O", 0.0581, 0.1949, 0.6655], ["O", 0.4796, 0.7959, 0.7622], ["Si", 0.4505, 0.0551, 0.7406], ["O", 0.302, 0.7677, 0.7152], ["O", 0.6678, 0.7158, 0.6263], ["O", 0.6219, 0.5083, 0.6376], ["Si", 0.188, 0.142, 0.592], ["O", 0.6936, 0.9452, 0.8182], ["Si", 0.9557, 0.7634, 0.7497], ["Mg", 0.8509, 0.7286, 0.6508], ["Si", 0.5497, 0.5938, 0.5294], ["O", 0.6165, 0.4558, 0.7186], ["Si", 0.8926, 0.5317, 0.7618], ["Mg", 0.7884, 0.1271, 0.6009], ["O", 0.2833, 0.2047, 0.6121], ["Si", 0.1432, 0.2414, 0.6976], ["O", 0.267, 0.5412, 0.9523], ["O", 0.3592, 0.1028, 0.878], ["Si", 0.61, 0.7545, 0.9191], ["O", 0.704, 0.9682, 0.5084], ["O", 0.5799, 0.6321, 0.9062], ["O", 0.5239, 0.2639, 0.9603], ["O", 0.1384, 0.6898, 0.9147], ["Si", 0.4007, 0.6915, 0.6229], ["Si", 0.8972, 0.7042, 0.5279], ["Si", 0.467, 0.1533, 0.8581], ["O", 0.6792, 0.26, 0.7109], ["O", 0.0774, 0.2198, 0.5845], ["O", 0.5867, 0.3271, 0.6014], ["O", 0.8815, 0.6066, 0.5597], ["Si", 0.0395, 0.8591, 0.6981], ["O", 0.7129, 0.147, 0.8022], ["O", 0.3801, 0.3743, 0.9886], ["O", 0.8203, 0.8178, 0.8569], ["O", 0.1351, 0.0931, 0.8049], ["O", 0.5592, 0.6021, 0.7677], ["O", 0.9591, 0.2047, 0.9143], ["O", 0.7779, 0.2963, 0.8484], ["Si", 0.8646, 0.4769, 0.5615], ["Si", 0.172, 0.4485, 0.5036], ["O", 0.8763, 0.2684, 0.7783], ["Si", 0.8332, 0.8222, 0.9493], ["O", 0.1318, 0.3347, 0.5237], ["Si", 0.1528, 0.4771, 0.6932], ["O", 0.6542, 0.884, 0.5782], ["O", 0.0618, 0.5049, 0.4867], ["O", 0.6411, 0.7442, 0.8146], ["O", 0.899, 0.4457, 0.7273], ["O", 0.7547, 0.2378, 0.4856], ["O", 0.8419, 0.36, 0.6651], ["O", 0.971, 0.6341, 0.7497], ["O", 0.3298, 0.1981, 0.4868], ["Si", 0.232, 0.4582, 0.7775], ["Si", 0.0795, 0.209, 0.9348], ["O", 0.8255, 0.9957, 0.5717], ["Si", 0.7482, 0.9117, 0.5459], ["O", 0.6672, 0.1587, 0.5663], ["Si", 0.7549, 0.3529, 0.8894], ["Si", 0.4251, 0.3491, 0.9446], ["Si", 0.4529, 0.2281, 0.4991], ["O", 0.0505, 0.0516, 0.493], ["O", 0.1479, 0.0445, 0.6224], ["O", 0.2248, 0.6687, 0.848], ["O", 0.6754, 0.5046, 0.9587], ["O", 0.9345, 0.2513, 0.5275], ["O", 0.5254, 0.312, 0.7624], ["O", 0.9888, 0.9452, 0.8277], ["O", 0.0288, 0.9498, 0.563], ["Si", 0.9455, 0.1977, 0.7465], ["O", 0.3851, 0.1518, 0.7667], ["O", 0.0351, 0.4782, 0.6729], ["O", 0.3094, 0.0787, 0.9543], ["O", 0.0239, 0.7532, 0.8521], ["O", 0.4195, 0.6196, 0.5261], ["O", 0.1679, 0.1555, 0.9063], ["O", 0.4378, 0.257, 0.8303], ["Si", 0.2088, 0.6607, 0.9531], ["O", 0.9472, 0.7691, 0.9548], ["O", 0.0664, 0.8378, 0.7444], ["O", 0.5032, 0.1447, 0.6197], ["Si", 0.9336, 0.829, 0.8319], ["O", 0.2809, 0.7874, 0.7889], ["O", 0.2992, 0.5692, 0.7853], ["O", 0.658, 0.6493, 0.6994], ["Si", 0.5527, 0.2088, 0.5836], ["O", 0.766, 0.572, 0.7621], ["O", 0.8946, 0.3539, 0.4553], ["Si", 0.6266, 0.0487, 0.8028], ["O", 0.2327, 0.5129, 0.5382], ["O", 0.6214, 0.8357, 0.8823], ["O", 0.0934, 0.1653, 0.9791], ["O", 0.3548, 0.5932, 0.5963], ["O", 0.2387, 0.1562, 0.7063], ["O", 0.8513, 0.5796, 0.6645], ["O", 0.4788, 0.6497, 0.6577], ["O", 0.5743, 0.4998, 0.5609], ["O", 0.1496, 0.4359, 0.8124], ["O", 0.8754, 0.1832, 0.7078], ["Si", 0.6036, 0.7675, 0.5871], ["O", 0.9169, 0.8418, 0.6208], ["O", 0.0264, 0.7316, 0.5268], ["O", 0.8427, 0.6691, 0.4875], ["O", 0.6421, 0.0909, 0.9594], ["Si", 0.7876, 0.2504, 0.6829], ["Si", 0.1116, 0.9962, 0.5297], ["Si", 0.0347, 0.3053, 0.5533], ["Si", 0.1526, 0.7589, 0.5181], ["Si", 0.5304, 0.7077, 0.7931], ["O", 0.5283, 0.7994, 0.9509], ["Si", 0.5684, 0.3335, 0.7181], ["O", 0.8136, 0.9428, 0.9612], ["O", 0.5365, 0.1303, 0.4805], ["O", 0.0499, 0.5505, 0.8652], ["O", 0.3155, 0.355, 0.7752], ["Mg", 0.2262, 0.0976, 0.7603], ["O", 0.2203, 0.5861, 0.6802], ["O", 0.5252, 0.0628, 0.8321], ["O", 0.1156, 0.7769, 0.6742], ["O", 0.717, 0.2678, 0.9229], ["O", 0.0431, 0.9834, 0.6855], ["O", 0.7354, 0.7465, 0.9373], ["O", 0.1982, 0.0774, 0.5504], ["O", 0.9771, 0.4131, 0.5725], ["Si", 0.9336, 0.9462, 0.5949], ["O", 0.2595, 0.42, 0.47], ["Si", 0.638, 0.4449, 0.597], ["O", 0.9198, 0.1365, 0.8339], ["Si", 0.3099, 0.6102, 0.5524], ["Mg", 0.6724, 0.119, 0.512], ["O", 0.5675, 0.031, 0.7611], ["O", 0.4677, 0.079, 0.6962], ["O", 0.8211, 0.4314, 0.5198], ["O", 0.5503, 0.1813, 0.8929], ["O", 0.9606, 0.0756, 0.7643], ["Si", 0.2335, 0.7181, 0.6791], ["O", 0.8963, 0.8831, 0.4605], ["O", 0.6157, 0.6977, 0.5475], ["O", 0.5885, 0.5644, 0.4862], ["Si", 0.6935, 0.8348, 0.8429], ["Si", 0.9754, 0.3351, 0.9016], ["O", 0.299, 0.7543, 0.6411], ["Mg", 0.5829, 0.1604, 0.6677], ["O", 0.4357, 0.6827, 0.8248], ["O", 0.0648, 0.2521, 0.7366], ["Si", 0.9038, 0.471, 0.6804], ["Si", 0.4164, 0.2739, 0.7841], ["O", 0.9148, 0.8015, 0.7044], ["O", 0.3407, 0.2772, 0.9203], ["O", 0.6647, 0.4469, 0.8843], ["Si", 0.3075, 0.6758, 0.8127], ["O", 0.737, 0.1744, 0.6495], ["Si", 0.6144, 0.1927, 0.9335], ["Si", 0.8228, 0.2111, 0.8164], ["O", 0.1253, 0.6482, 0.9896], ["O", 0.4864, 0.2933, 0.6856], ["Si", 0.6041, 0.5085, 0.9199]]}, "structure_after_r2scan": {"lattice_angstrom": [[12.272, 0.0, 0.0], [0.0, 12.272, 0.0], [0.0, 0.0, 34.593]], "sites_fractional": [["Ga", 0.9911, 0.9802, 0.4504], ["Ga", 0.264, 0.275, 0.4503], ["Ga", 0.9882, 0.4685, 0.4417], ["Ga", 0.2404, 0.7272, 0.4325], ["Ga", 0.5124, 0.0346, 0.4373], ["Ga", 0.775, 0.2576, 0.4302], ["Ga", 0.5154, 0.4607, 0.4536], ["Ga", 0.8137, 0.7628, 0.448], ["Sb", 0.1228, 0.3585, 0.3978], ["Sb", 0.3688, 0.1397, 0.3967], ["Sb", 0.1296, 0.8824, 0.3996], ["Sb", 0.3874, 0.5998, 0.4038], ["Sb", 0.6311, 0.3787, 0.3964], ["Sb", 0.8854, 0.1059, 0.3977], ["Sb", 0.6326, 0.8677, 0.4094], ["Sb", 0.8859, 0.6193, 0.3982], ["Ga", 0.9963, 0.243, 0.3534], ["Ga", 0.2529, 0.0026, 0.3537], ["Ga", 0.0056, 0.7522, 0.3548], ["Ga", 0.2475, 0.4948, 0.3563], ["Ga", 0.5036, 0.2524, 0.3532], ["Ga", 0.7427, 0.9912, 0.3566], ["Ga", 0.5004, 0.7478, 0.3593], ["Ga", 0.7549, 0.5061, 0.3533], ["Sb", 0.125, 0.125, 0.3104], ["Sb", 0.375, 0.375, 0.3104], ["Sb", 0.125, 0.625, 0.3104], ["Sb", 0.375, 0.875, 0.3104], ["Sb", 0.625, 0.125, 0.3104], ["Sb", 0.875, 0.375, 0.3104], ["Sb", 0.625, 0.625, 0.3104], ["Sb", 0.875, 0.875, 0.3104], ["Ga", 0.0, 0.0, 0.2661], ["Ga", 0.25, 0.25, 0.2661], ["Ga", 0.0, 0.5, 0.2661], ["Ga", 0.25, 0.75, 0.2661], ["Ga", 0.5, 0.0, 0.2661], ["Ga", 0.75, 0.25, 0.2661], ["Ga", 0.5, 0.5, 0.2661], ["Ga", 0.75, 0.75, 0.2661], ["Sb", 0.125, 0.375, 0.2217], ["Sb", 0.375, 0.125, 0.2217], ["Sb", 0.125, 0.875, 0.2217], ["Sb", 0.375, 0.625, 0.2217], ["Sb", 0.625, 0.375, 0.2217], ["Sb", 0.875, 0.125, 0.2217], ["Sb", 0.625, 0.875, 0.2217], ["Sb", 0.875, 0.625, 0.2217], ["Ga", 0.0, 0.25, 0.1774], ["Ga", 0.25, 0.0, 0.1774], ["Ga", 0.0, 0.75, 0.1774], ["Ga", 0.25, 0.5, 0.1774], ["Ga", 0.5, 0.25, 0.1774], ["Ga", 0.75, 0.0, 0.1774], ["Ga", 0.5, 0.75, 0.1774], ["Ga", 0.75, 0.5, 0.1774], ["Sb", 0.125, 0.125, 0.133], ["Sb", 0.375, 0.375, 0.133], ["Sb", 0.125, 0.625, 0.133], ["Sb", 0.375, 0.875, 0.133], ["Sb", 0.625, 0.125, 0.133], ["Sb", 0.875, 0.375, 0.133], ["Sb", 0.625, 0.625, 0.133], ["Sb", 0.875, 0.875, 0.133], ["Ga", 0.9942, 0.0036, 0.0871], ["Ga", 0.2415, 0.2576, 0.0905], ["Ga", 0.9916, 0.5099, 0.0884], ["Ga", 0.2424, 0.7618, 0.086], ["Ga", 0.4995, 0.9983, 0.0885], ["Ga", 0.7482, 0.2487, 0.0904], ["Ga", 0.4981, 0.507, 0.0901], ["Ga", 0.7364, 0.7611, 0.0858], ["Sb", 0.118, 0.3818, 0.0456], ["Sb", 0.3574, 0.1242, 0.0477], ["Sb", 0.119, 0.8941, 0.0376], ["Sb", 0.3676, 0.6245, 0.0445], ["Sb", 0.6283, 0.3828, 0.0491], ["Sb", 0.8528, 0.1173, 0.0431], ["Sb", 0.5936, 0.8683, 0.0383], ["Sb", 0.8576, 0.6241, 0.0427], ["Ga", 0.9573, 0.2791, 0.0127], ["Ga", 0.2084, 0.0643, 0.995], ["Ga", 0.0044, 0.7357, 0.0041], ["Ga", 0.2583, 0.4834, 0.0013], ["Ga", 0.4726, 0.2757, 0.0171], ["Ga", 0.705, 0.0119, 0.9967], ["Ga", 0.415, 0.7456, 0.9841], ["Ga", 0.7624, 0.4674, 0.9969], ["O", 0.9303, 0.0486, 0.624], ["Mg", 0.3648, 0.1848, 0.6569], ["O", 0.8793, 0.7867, 0.7877], ["Si", 0.9989, 0.0566, 0.8094], ["O", 0.1893, 0.3485, 0.6834], ["O", 0.3422, 0.9552, 0.7481], ["O", 0.1828, 0.6902, 0.4775], ["Si", 0.0396, 0.065, 0.6506], ["O", 0.4723, 0.4488, 0.9246], ["O", 0.8222, 0.7985, 0.5444], ["Si", 0.0214, 0.4489, 0.8328], ["Si", 0.597, 0.6217, 0.656], ["O", 0.2844, 0.7544, 0.9598], ["Si", 0.0967, 0.6602, 0.8704], ["Si", 0.6413, 0.5634, 0.7368], ["O", 0.4648, 0.7695, 0.5972], ["O", 0.9232, 0.4836, 0.8035], ["O", 0.8692, 0.37, 0.9874], ["Si", 0.287, 0.148, 0.9152], ["O", 0.4779, 0.3348, 0.478], ["O", 0.2284, 0.712, 0.5504], ["O", 0.1472, 0.4734, 0.7394], ["O", 0.1645, 0.8811, 0.5117], ["Si", 0.8462, 0.3117, 0.4988], ["O", 0.0696, 0.3416, 0.9317], ["O", 0.9955, 0.3395, 0.8568], ["O", 0.8551, 0.4003, 0.9066], ["O", 0.4752, 0.2188, 0.5444], ["Si", 0.3418, 0.821, 0.7524], ["O", 0.7608, 0.4422, 0.5913], ["O", 0.0475, 0.1879, 0.6661], ["O", 0.4678, 0.7899, 0.7624], ["Si", 0.4396, 0.0502, 0.7407], ["O", 0.2904, 0.7619, 0.715], ["O", 0.6565, 0.7104, 0.6258], ["O", 0.6094, 0.5032, 0.6374], ["Si", 0.1798, 0.1335, 0.5919], ["O", 0.6808, 0.9378, 0.8175], ["Si", 0.9437, 0.7561, 0.7491], ["Mg", 0.843, 0.7209, 0.6505], ["Si", 0.5397, 0.5823, 0.5294], ["O", 0.605, 0.4504, 0.7179], ["Si", 0.8808, 0.5252, 0.7618], ["Mg", 0.7833, 0.118, 0.6014], ["O", 0.2744, 0.1981, 0.6116], ["Si", 0.1322, 0.2351, 0.6983], ["O", 0.2545, 0.538, 0.9523], ["O", 0.3494, 0.1027, 0.8773], ["Si", 0.599, 0.7504, 0.9187], ["O", 0.703, 0.9609, 0.5077], ["O", 0.5731, 0.6279, 0.9048], ["O", 0.5137, 0.2643, 0.9608], ["O", 0.1235, 0.6847, 0.9148], ["Si", 0.3896, 0.6873, 0.6225], ["Si", 0.8907, 0.6959, 0.5273], ["Si", 0.4582, 0.1521, 0.8582], ["O", 0.6671, 0.254, 0.7101], ["O", 0.0676, 0.2088, 0.5845], ["O", 0.5863, 0.3179, 0.6023], ["O", 0.8773, 0.5978, 0.559], ["Si", 0.0278, 0.8519, 0.6977], ["O", 0.7048, 0.1398, 0.8017], ["O", 0.3703, 0.374, 0.9892], ["O", 0.8076, 0.8099, 0.8558], ["O", 0.1246, 0.0842, 0.8056], ["O", 0.5471, 0.596, 0.7671], ["O", 0.9499, 0.1987, 0.9152], ["O", 0.7657, 0.2861, 0.8499], ["Si", 0.857, 0.4689, 0.5613], ["Si", 0.1633, 0.4389, 0.5045], ["O", 0.8675, 0.2638, 0.78], ["Si", 0.8204, 0.8202, 0.9514], ["O", 0.1239, 0.3249, 0.5246], ["Si", 0.1427, 0.4706, 0.6926], ["O", 0.6434, 0.8763, 0.5762], ["O", 0.0527, 0.4954, 0.4881], ["O", 0.629, 0.7367, 0.8145], ["O", 0.8888, 0.4381, 0.7276], ["O", 0.7477, 0.2314, 0.4846], ["O", 0.8313, 0.3529, 0.6651], ["O", 0.9599, 0.627, 0.7494], ["O", 0.3233, 0.1901, 0.4883], ["Si", 0.2192, 0.4514, 0.7774], ["Si", 0.0713, 0.2049, 0.9354], ["O", 0.8175, 0.9848, 0.5727], ["Si", 0.7422, 0.9025, 0.5455], ["O", 0.6632, 0.1491, 0.5664], ["Si", 0.7434, 0.3453, 0.8907], ["Si", 0.4141, 0.3484, 0.9453], ["Si", 0.4476, 0.2208, 0.4986], ["O", 0.0445, 0.0467, 0.4934], ["O", 0.1408, 0.0379, 0.6234], ["O", 0.213, 0.6644, 0.8485], ["O", 0.664, 0.5023, 0.9587], ["O", 0.9261, 0.243, 0.527], ["O", 0.5135, 0.3062, 0.7613], ["O", 0.9761, 0.9368, 0.8274], ["O", 0.0216, 0.9421, 0.5629], ["Si", 0.9349, 0.194, 0.7476], ["O", 0.3745, 0.1458, 0.7672], ["O", 0.0244, 0.4705, 0.6728], ["O", 0.3016, 0.075, 0.9534], ["O", 0.0106, 0.7435, 0.851], ["O", 0.4095, 0.6071, 0.5258], ["O", 0.1586, 0.1545, 0.9057], ["O", 0.4298, 0.255, 0.8298], ["Si", 0.1957, 0.6572, 0.9531], ["O", 0.9337, 0.7662, 0.9567], ["O", 0.0541, 0.8308, 0.7441], ["O", 0.4968, 0.1384, 0.6191], ["Si", 0.9207, 0.8206, 0.8312], ["O", 0.269, 0.7809, 0.7887], ["O", 0.2853, 0.5621, 0.7863], ["O", 0.6456, 0.6445, 0.699], ["Si", 0.5497, 0.2017, 0.5833], ["O", 0.7544, 0.5661, 0.7613], ["O", 0.8897, 0.3478, 0.4552], ["Si", 0.6164, 0.0434, 0.8027], ["O", 0.2212, 0.5045, 0.5394], ["O", 0.6098, 0.8318, 0.8819], ["O", 0.0889, 0.161, 0.9791], ["O", 0.3442, 0.5881, 0.5964], ["O", 0.2258, 0.149, 0.7079], ["O", 0.8406, 0.5729, 0.6655], ["O", 0.4673, 0.646, 0.6575], ["O", 0.5632, 0.4879, 0.561], ["O", 0.134, 0.4253, 0.811], ["O", 0.8634, 0.1787, 0.7093], ["Si", 0.5926, 0.7606, 0.5863], ["O", 0.913, 0.8337, 0.6215], ["O", 0.0193, 0.7249, 0.5266], ["O", 0.8353, 0.6633, 0.487], ["O", 0.6249, 0.0872, 0.9608], ["Si", 0.7775, 0.2435, 0.683], ["Si", 0.1047, 0.9883, 0.5295], ["Si", 0.0255, 0.2954, 0.5534], ["Si", 0.1447, 0.7516, 0.5167], ["Si", 0.5183, 0.7007, 0.793], ["O", 0.5134, 0.793, 0.9495], ["Si", 0.5569, 0.3285, 0.7172], ["O", 0.8004, 0.9408, 0.9627], ["O", 0.5313, 0.1224, 0.4805], ["O", 0.0411, 0.542, 0.865], ["O", 0.3036, 0.3487, 0.775], ["Mg", 0.2158, 0.089, 0.7612], ["O", 0.2097, 0.5797, 0.6794], ["O", 0.5172, 0.0608, 0.8327], ["O", 0.1043, 0.7696, 0.6742], ["O", 0.7078, 0.2609, 0.9246], ["O", 0.033, 0.9766, 0.6858], ["O", 0.7228, 0.746, 0.938], ["O", 0.1922, 0.067, 0.5511], ["O", 0.9672, 0.4022, 0.5731], ["Si", 0.9275, 0.9371, 0.5949], ["O", 0.2524, 0.4121, 0.4714], ["Si", 0.6301, 0.4387, 0.5972], ["O", 0.9094, 0.1284, 0.8347], ["Si", 0.3002, 0.6016, 0.5522], ["Mg", 0.6682, 0.1117, 0.5114], ["O", 0.5564, 0.0261, 0.7613], ["O", 0.4574, 0.0754, 0.6965], ["O", 0.812, 0.4225, 0.5201], ["O", 0.5395, 0.1816, 0.8934], ["O", 0.9508, 0.0715, 0.7648], ["Si", 0.2227, 0.7119, 0.6787], ["O", 0.9, 0.8726, 0.4616], ["O", 0.6044, 0.6866, 0.5479], ["O", 0.5811, 0.5539, 0.4867], ["Si", 0.6811, 0.8282, 0.8425], ["Si", 0.9643, 0.3289, 0.9022], ["O", 0.2879, 0.7499, 0.6408], ["Mg", 0.5749, 0.1529, 0.6676], ["O", 0.4237, 0.6758, 0.8246], ["O", 0.0528, 0.2496, 0.7369], ["Si", 0.8933, 0.4637, 0.6806], ["Si", 0.4056, 0.269, 0.7838], ["O", 0.903, 0.7941, 0.7038], ["O", 0.3305, 0.2754, 0.9211], ["O", 0.6525, 0.4381, 0.8851], ["Si", 0.2951, 0.6699, 0.813], ["O", 0.7303, 0.1641, 0.65], ["Si", 0.6017, 0.1897, 0.9346], ["Si", 0.8127, 0.2038, 0.8175], ["O", 0.1144, 0.6461, 0.99], ["O", 0.4756, 0.2889, 0.6844], ["Si", 0.5935, 0.505, 0.9199]]}, "definitions": "The barrier for holes is the channel's valence edge less the insulator's, and that for electrons is the insulator's conduction edge less the channel's. By our own rule, the glass's valence edge passes over one filled level for every 20 anions, which in oxides usually puts it 0.2 to 0.7 eV under the highest, and with nitrogen can put it further. Its conduction edge passes over up to as many empty levels that are spread over fewer than ten atoms.", "run_times": ["r²SCAN and HSE06 on the channel's crystal in our DFT code (8 atoms): 64 s on 16 vCPUs (AMD EPYC).", "melt, quench and vibrations of the glass with PET-MAD, 6 runs (116 atoms): 1,085 to 1,237 s each on 4 vCPUs (Intel Xeon).", "r²SCAN relaxation of the glass in our DFT code, 6 runs (116 atoms): 180 to 485 s each on 16 vCPUs (AMD EPYC, Intel Xeon).", "levels of the glass in our DFT code, once with HSE06 and twice with dielectric-dependent PBE0, 6 runs (116 atoms): 208 to 313 s each on 16 vCPUs (AMD EPYC).", "melt and quench of the insulator on the channel with PET-MAD, 10 runs (274 atoms): 1,250 to 1,542 s each on 16 vCPUs (AMD EPYC).", "r²SCAN relaxation of the stack in our DFT code, 10 runs (274 atoms): 437 to 1,394 s each on 16 vCPUs (Intel Xeon)."]}